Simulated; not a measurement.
{"formula": "Na3ScPu2Se6", "space_group": "C2/m", "property": "refractive index and optical absorption", "method": {"name": "r²SCAN+rVV10 by independent particles, moved to HSE06's gap, without excitons, local fields, phonons or spin–orbit coupling", "program": "dft", "known_error": "We have no test on magnets, and in our tests on 54 other crystals with direct gaps over 1.2 eV, it missed the refractive index measured below the gap by 3% on average."}, "notes": ["Spin–orbit coupling, which is left out, splits a partly filled f shell, and may change the gap and this spectrum markedly.", "The onsets share the error of HSE06's gap. We have no test on such magnets, and in our tests on four magnetic dioxides of actinides HSE06 missed the measured gap by 0.3 eV on average.", "The remaining notes are on the crystal's structure and ground state.", "A partly filled 5f shell has several states in r²SCAN, and a calculation can end in one that is up to 0.1 eV per atom above the lowest, with another gap and another ranking of the magnetic orders.", "r²SCAN puts the filled 5f levels of plutonium too high and the empty ones too low, so the real gap may be much wider than r²SCAN's.", "r²SCAN+rVV10 can choose the wrong magnetic order, or give one to a crystal that really has none."], "caution": "Some of these results are doubtful; see the notes after them.", "structure": {"cell": {"a": 7.116, "b": 12.449, "c": 7.226, "beta": 109.45}, "sites": [["Na", "2a", 0, 0, 0], ["Na", "4g", 0, 0.3302, 0], ["Sc", "2d", 0, 0.5, 0.5], ["Pu", "4h", 0, 0.1661, 0.5], ["Se", "4i", 0.2609, 0, 0.7308], ["Se", "8j", 0.235, 0.342, 0.731]], "relaxed_in": "r²SCAN+rVV10", "starting_structure": "a calculated one from the Alexandria database"}, "values": {"refractive_index_at_long_wavelengths": 2.32, "electronic_permittivity": 5.41, "refractive_index_at_589_nm": 2.46, "refractive_index_at_589_nm_by_polarisation": {"nearly perpendicular to the ab plane": 2.25, "along b": 2.56, "at 5° from a": 2.57}, "birefringence_at_long_wavelengths": 0.232, "birefringence_at_589_nm": 0.324, "abbe_number": null, "onset_of_direct_absorption_at_1_per_μm_eV": 2.82, "onset_above_band_gap_eV": 0.88, "onset_of_direct_absorption_at_10_per_μm_eV": 3.41, "direct_absorption_at_589_nm_per_μm": 0, "efficiency_of_an_ideal_solar_cell_0.5_μm_thick_by_direct_absorption_percent": 4.9}, "ground_state": {"method": "r²SCAN+rVV10", "program": "dft", "energy_above_hull_meV_per_atom": 10, "magnetic_order": "ferromagnetic", "kind_of_order_is_decided_in_this_method": false}, "notes_on_the_results": {"notes": ["Every transition is moved up by 1.92 eV, which makes the least direct gap 2.46 eV, as in HSE06. The band gap in HSE06 is 1.94 eV, and without phonons nothing is absorbed between the two. The spectrum's run in the DFT code moved the transitions up by 1.56 eV, and our own script moved them from there to HSE06's direct gap, keeping their dipoles and finding the change in ε₁ by the Kramers–Kronig relation.", "The transition across r²SCAN+rVV10's least direct gap, at Γ, is forbidden or nearly so: its Kane energy 2|p|²/m is under 0.01 eV. The first transition at that point whose mean Kane energy is 1 eV or more lies 1.18 eV higher.", "Direct absorption that is under 1 per μm, but can still matter in a thick piece, begins at the least direct gap of 2.46 eV.", "Some polarisation reaches 1 per μm at 2.81 eV, and at 2.90 eV all of them do, a spread of 0.09 eV. The first polarisation lies along b and the last perpendicular to the ab plane, 90° apart.", "Up to 9 eV, the mean ε₂, smoothed by 0.1 eV, has peaks of 3.2 at 3.9 eV, 7.6 at 5.3 eV, 6.1 at 7.3 eV and 7.0 at 8.9 eV.", "The mean index rises by 0.1468 from 656 to 486 nm, for an Abbe number of 10.0, which doesn't count, since the crystal absorbs at or near those wavelengths.", "The mean indices, the absorption, its onsets and the efficiency are from n and k averaged over the three principal polarisations, whose permittivities are the eigenvalues of the complex tensor. The electronic permittivity is the mean of those eigenvalues in the static limit, and so needn't be the mean index squared.", "Sunlight (AM1.5G) offers 15.9 mA/cm² above the band gap of 1.94 eV, of which a film 500 nm thick on a mirror, with no reflection at its front, absorbs 3.3 by direct transitions. With only the radiative loss of a perfect absorber with that gap, a film's efficiency would be 4.9%. With so indirect a gap a real film also absorbs with a phonon's help, as silicon does, and could be far more efficient. That is as uncertain as the absorption near the edge.", "The shift exceeds the gap that it corrects, so the strength of the absorption near the edge is uncertain. Where that absorption is strong, the index is uncertain too, even at long wavelengths. In a magnet one shift for all transitions is crude, and those within an ion's own shell, which colour many such crystals, are missing. With Pu, spin–orbit coupling could lower the edge by anything from almost nothing to about 1.2 eV, and no value from this spectrum is corrected for that. If p, d or f levels of Pu form a band edge, spin–orbit coupling mixes them, which can brighten a weak or forbidden transition, though not one that parity forbids, and can shrink the spread between polarisations. r²SCAN+rVV10 misplaces the f levels of Pu, so the transitions from or to them are unreliable.", "The HSE06 gap to which the spectrum is moved is itself unsure. Another state of the electrons lies only 0.6 meV per atom above the one that is taken, and has a gap of about 1.7 eV, so the shift hangs on a very small difference in energy.", "The remaining notes are on the crystal's structure and ground state.", "The ground state's moments on plutonium are the spins alone, without the orbital moments that spin–orbit coupling brings. The real moments on plutonium, and their order, may be quite different, or they may vanish.", "The magnetic order is undecided, since the lowest states are too close to rank with confidence."]}, "run_times": {"this_property": ["HSE06 single point with band energies, 2 runs (12 atoms, 3×3×3 k-mesh, bands at 5 k-points, spin-polarised): 11 to 16 min each on 16 vCPUs (Intel Xeon).", "PBEsol+U single point, 2 runs (12 atoms, 8 k-points, spin-polarised): 29 to 83 s each on 4 vCPUs (Intel Xeon).", "PBEsol+U search for the lowest filling of the orbitals (12 atoms, 8 k-points, spin-polarised, light settings): 2.5 min on 4 vCPUs (Intel Xeon).", "r²SCAN+rVV10 single point with independent-particle optics, 2 runs (12 atoms, 192 k-points, spin-polarised): 1.8 min (1 k-point for the optics, 48 empty bands) and 20 min (85 empty bands, k·p interpolation between the k-points) on 16 vCPUs.", "Together these used 13 vCPU-hours.", "Of these, the runs added for an absorption spectrum (methods run: r²SCAN+rVV10) used 5.9 vCPU-hours.", "A calculation may also rest on runs that weren't added for it."]}}